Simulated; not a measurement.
{"formula": "Ga2SnBi2", "space_group": "I4/mmm", "property": "Mössbauer parameters", "of": {"nucleus": "119Sn"}, "method": {"name": "r²SCAN+rVV10", "program": "dft", "known_error": "In our tests its isomer shifts missed 27 measured ones by 0.12 mm/s on average, and its splittings were typically a quarter off, and too large for tin(II)."}, "notes": ["The parameters are for atoms at rest. Velocities are for the γ ray of 23.87 keV. The splitting has the sign of eQVzz, for the excited level's tabulated quadrupole moment Q of −132 mb (Stone, IAEA, INDC(NDS)-0833, 2021).", "The isomer shift is against CaSnO₃ or SnO₂, from the density at the nucleus by a straight line that is fitted to the measured shifts of 27 sites. How well it ranks similar crystals hasn't been tested.", "Spin–orbit coupling is left out, which can move the gradients at and beside Sn and Bi. In our tests it moved some heavy elements' by next to nothing, and Bi's in Bi₂Se₃ by over half."], "values": {"sites": {"Sn": {"isomer_shift_mm_per_s": 2.85, "quadrupole_splitting_mm_per_s": -0.09, "Vzz_1e21_V_per_m2": 1.03, "asymmetry": 0, "Vzz_axis": "along c"}}}, "structure": {"cell": {"a": 3.86, "c": 17.281}, "sites": [["Ga", "4d", 0, 0.5, 0.25], ["Sn", "2a", 0, 0, 0], ["Bi", "4e", 0, 0, 0.3949]], "relaxed_in": "r²SCAN+rVV10", "starting_structure": "a calculated one from the Alexandria database"}, "ground_state": {"method": "r²SCAN+rVV10", "program": "dft", "energy_above_hull_meV_per_atom": 176, "magnetic_order": "none"}, "notes_on_the_results": {"notes": ["By Löwdin's projections, Sn's valence shell holds 1.73 s and 2.31 p electrons, of which the p orbital along the axis of Vzz holds 0.77 electrons, and the two across it 0.77 each on average. These counts move charge from anions to cations, so they compare only between sites with like neighbours, and to about 0.03 electron. In our tests an imbalance of under 0.2 electron followed the gradient poorly. In a few test crystals an s electron was worth about +3.6 mm/s of shift, and a p electron −0.4."]}, "run_times": {"this_property": ["r²SCAN+rVV10 single point with electric field gradients (5 atoms, 3,087 k-points): 10 s on 16 vCPUs (AMD EPYC).", "r²SCAN+rVV10 single point with electric field gradients (5 atoms, 1,600 k-points): 14 s on 4 vCPUs (AMD EPYC).", "r²SCAN+rVV10 single point (5 atoms, 675 k-points): 12 s on 4 vCPUs (AMD EPYC).", "Together these used 4.4 vCPU-minutes."]}}